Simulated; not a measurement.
{"formula": "RhAsO4", "space_group": "I4_1md", "property": "surface energy and band edges", "of": {"face": "(1 0 1)", "terminations": ["half a plane of As, with O at 0.92 Å beneath it as cut", "half a plane of As, with O at 0.71 Å beneath it as cut"]}, "method": {"name": "r²SCAN on a slab, with HSE06 for the band edges that are marked so", "program": "dft", "known_error": "In our tests on ten faces, ionisation energies were on average 0.4 eV off in HSE06 and 0.8 in r²SCAN, and up to 1.1 and 1.7 too low (MgO), and seven faces' affinities 0.3 and 0.4 eV off on average, and up to 0.9 and 1.2; the surface energy is untested."}, "notes": ["The band edges given are the crystal's own.", "Broken As–O bonds may be left dangling, and a face that rebonds can have a far lower energy and other band edges.", "The surface stress is rough: in our test on one face of a metal, it went from 0.8 to 1.9 N/m with the mesh and the thickness.", "The cut leaves half of one plane on each side, and a face that ends in a whole plane can have very different values.", "The cut breaks 14.5 As–O (1.80 to 1.97 Å) and 3.6 Rh–O (1.96 Å) bonds per nm², for the two new faces together.", "The slab's two sides differ, so its energy and stress are their means, and any pair of numbers is in the order of the terminations.", "The slab is bare and stoichiometric. A learned potential (PET-OMat) chose its cut and starting positions, from which r²SCAN relaxed it, with its middle held. A reconstruction may have been missed."], "caution": "Some of these results are doubtful; see the notes after them.", "values": {"mean_surface_energy_J_per_m2": 1.12, "ionisation_energy_eV": [6.4, 5.31], "electron_affinity_eV": [6.15, 5.06], "ionisation_energy_hse06_eV": [7.63, 5.87], "electron_affinity_hse06_eV": [6.13, 4.37], "work_function_eV": [6.26, 5.18], "mean_tensile_surface_stress_averaged_over_directions_N_per_m": 0.1, "outer_atoms_move_out_from_slab_middle_A": [{"As": -0.13}, {"As": -0.16}]}, "structure": {"cell": {"a": 6.349, "c": 5.949}, "sites": [["Rh", "4a", 0, 0, 0], ["As", "4a", 0, 0, 0.4879], ["O", "8b", 0, 0.1876, 0.2619], ["O", "8b", 0, 0.1899, 0.7242]], "relaxed_in": "r²SCAN", "starting_structure": "a calculated one from the Materials Project", "slab": {"atoms": 120, "thickness_A": 21.7, "surface_cell": {"a": 5.38, "b": 10.47, "gamma": 101.6}}}, "ground_state": {"method": "r²SCAN", "program": "dft", "energy_above_hull_meV_per_atom": 0, "magnetic_order": "none"}, "notes_on_the_results": {"notes": ["The slab has no gap, because its faces have states of their own or charge passes between them. Moments or a larger reconstruction could open a gap and lower the energy.", "The band edges in HSE06 rest on its gap for the crystal, of 1.50 eV. In our tests on eight semiconductors of Ru or Ir, HSE06's gaps were 0.3 eV wider than measured on average, and r²SCAN's were the nearer in six.", "HSE06 was run on a mesh that is coarse for a slab with no gap, so its band edges are less sure.", "HSE06 changes the step in potential across the face by 0.5 eV, far more than usual, so its band edges are less sure.", "Another cut of this face gives 1.36 J/m², as the mean of its two sides.", "The remaining notes are on the crystal's structure and ground state.", "In r²SCAN, a gap as narrow as this crystal's is often half the real one, or less."]}, "run_times": {"this_property": ["The learned potential PET-OMat, first guess at the structure, which DFT may not use (12 atoms): 10 s on 4 vCPUs (Intel Xeon).", "The learned potential PET-OMat, screening and relaxations of candidate slabs, 3 runs (at most 128 atoms): from 53 s (1 face) to 4.7 min (13 faces) on 16 vCPUs (Intel Xeon), summing to 7.2 min.", "r²SCAN relaxation in a fixed cell, 11 runs (cell with vacuum): from 23 s (36 atoms, 25 k-points, 6 steps) to 5.4 min (120 atoms, 28 k-points, 8 steps) on 16 vCPUs, summing to 18 min.", "r²SCAN single point, 17 runs: from 13 s (48 atoms, 16 k-points, cell with vacuum) to 6.6 min (120 atoms, 66 k-points, cell with vacuum) on 16 vCPUs (AMD EPYC), summing to 29 min.", "r²SCAN single point, 5 runs: from 16 s (12 atoms, 288 k-points) to 42 s (24 atoms, 144 k-points) on 4 vCPUs, summing to 2.2 min.", "r²SCAN single point with band energies, 2 runs (cell with vacuum): 2.2 min (60 atoms, 36 k-points, bands at 38 k-points) and 2.5 min (72 atoms, 90 k-points, bands at 22 k-points) on 16 vCPUs.", "r²SCAN single point with band energies, 2 runs (12 atoms, bands at 1 k-point): 7 s (5×5×5 k-mesh) and 9 s (192 k-points) on 4 vCPUs (AMD EPYC).", "HSE06 single point with band energies (12 atoms, 5×5×5 k-mesh, bands at 3 k-points): 26 s on 16 vCPUs (AMD EPYC).", "HSE06 single point, 4 runs (cell with vacuum): from 46 s (36 atoms, 9 k-points) to 4.8 min (48 atoms, 16 k-points) on 16 vCPUs, summing to 12 min.", "Together these used 19 vCPU-hours.", "These runs were for 4 cuts of its faces together."]}}